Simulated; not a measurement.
{"formula": "CuPH2Se4", "space_group": "P1", "property": "band gap", "method": {"name": "HSE06, without phonons or spin–orbit coupling, but for the values that name the coupling", "program": "dft", "known_error": "In our tests on 80 compounds of Cu or Ag, HSE06 missed the measured gap by 0.35 eV on average, and was usually too narrow."}, "notes": ["HSE06's band edges were sought on its k-mesh, at points where the ground state's bands lie at or near their edges, and where its own levels pointed to a narrower gap. So a place that symmetry doesn't fix is usually taken from those bands, and is only rough.", "Coordinates of k are in the reciprocal axes of the conventional cell."], "structure": {"cell": {"a": 5.676, "b": 5.861, "c": 6.384, "alpha": 115.35, "beta": 115.17, "gamma": 91.23}, "sites": [["Cu", "1a", 0, 0, 0], ["P", "1a", 0.7617, 0.2464, 0.5061], ["H", "1a", 0.318, -0.0162, 0.4915], ["H", "1a", 0.647, 0.5317, 0.9207], ["Se", "1a", 0.1128, 0.1819, 0.7743], ["Se", "1a", 0.3836, 0.8997, 0.2695], ["Se", "1a", 0.6332, 0.6109, 0.725], ["Se", "1a", 0.8195, 0.325, 0.2283]], "relaxed_in": "r²SCAN", "starting_structure": "a calculated one from the Alexandria database"}, "values": {"band_gap_eV": 2.18, "gap_type": "indirect", "valence_top_at": "zone-boundary point k = (0.5, 0.5, −0.5)", "conduction_bottom_at": "near k = (−0.54, 0.38, 0.19)", "least_direct_gap_eV": 2.33, "least_direct_gap_at": "near k = (−0.54, 0.45, 0.12)", "band_gap_with_spin_orbit_eV": 2.16}, "ground_state": {"method": "r²SCAN", "program": "dft", "energy_above_hull_meV_per_atom": 24, "band_gap_eV": 1.46, "magnetic_order": "none"}, "notes_on_the_results": {"notes": ["The gap with spin–orbit coupling is HSE06's, less the 0.02 eV that the coupling takes from the gap in r²SCAN on this structure."]}, "run_times": {"this_property": ["HSE06 single point with band energies (8 atoms, 100 k-points, bands at 11 k-points): 34 s on 16 vCPUs (Intel Xeon).", "r²SCAN+SOC single point with band energies (8 atoms, 4×4×4 k-mesh, with a search for the band edges over many further k-points): 34 s on 16 vCPUs (Intel Xeon).", "Together these used 18 vCPU-minutes.", "Of these, the runs added for a study of the band edges with spin–orbit coupling (methods run: r²SCAN+SOC) used 9.1 vCPU-minutes.", "A calculation may also rest on runs that weren't added for it."]}}